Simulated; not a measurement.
{"series": "on α-cristobalite SiO₂(101) with 4.9 single silanols per nm²: first HfL₄ binds at O–H and loses L as HL; and in this step AcOH replaces the grafted group's L with OAc, releasing HL", "what_changes": "the ligand L", "about": "These values are gathered from the members' own records, and the series may have further members that aren't given here. A pair of members is compared in the methods that have both. The methods disagree on it if two put it in opposite orders, each by more than any stated margin, and it's otherwise too close to tell if one is within that margin. Signs are counted likewise. A percentage is null where the mean size is within the margin. Agreement between methods doesn't show that they're right.", "quantities": [{"quantity": "the adsorption energy, in eV", "methods_and_checks": ["Plane-wave PAW DFT on slabs in the DFT code, with no zero-point terms. A learned potential proposed the structures, r²SCAN+rVV10 converged them, and any other method is a single point on those. This sort of step missed our check against measurements. Against 4 measured apparent activation energies, of silanes with silica's OH and of water with Al–CH₃, with zero-point terms added, r²SCAN+rVV10 was off by 0.27 eV on average (31% of their mean size), and too low in 2. On the same structures the error was 0.26 eV (30%) in HSE06-D3(BJ), 0.28 eV (33%) in rev-vdW-DF2, 0.48 eV (56%) in RPBE. Of 5 differences over 0.3 eV between those cases, r²SCAN+rVV10 had the right sign in 3, and was off by 0.45 eV (55%) on average. One reference was measured in supercritical CO₂, and one is our slope through two measured rates. No barrier of a metal precursor, or on a nitride, was checked. As a rough test of energies, one molecule's ligand exchanges in r²SCAN+rVV10 released this share of a whole cycle's measured heat, which includes the film's condensation: 72% for Al₂O₃. RPBE has no dispersion term, so can put a state that dispersion binds, as it does a large adsorbed molecule, far too high. The methods' agreement is therefore also counted without it."], "members": [{"member": "Cl", "r²SCAN+rVV10": -1.32, "HSE06-D3(BJ)": -1.24, "rev-vdW-DF2": -1.17, "RPBE": -0.41, "ωB97M-V": -1.31}, {"member": "NEtMe", "note": "Its own record lists a doubt.", "r²SCAN+rVV10": -1.04, "HSE06-D3(BJ)": -0.98, "rev-vdW-DF2": -0.94, "RPBE": 0.01, "ωB97M-V": -0.99}], "agreement": {"margin": 0.03, "all methods but RPBE": {"on_each_member's_sign": {"agree": 2, "disagree": 0}, "on_each_pair's_order": {"agree": 1, "disagree": 0}}, "all methods": {"on_each_member's_sign": {"agree": 1, "disagree": 0, "too_close_to_tell": 1}, "on_each_pair's_order": {"agree": 1, "disagree": 0}}, "HSE06-D3(BJ) against r²SCAN+rVV10": {"on_each_member's_sign": {"agree": 2, "disagree": 0}, "on_each_pair's_order": {"agree": 1, "disagree": 0}, "mean_difference": 0.07, "mean_absolute_difference_as_percent_of_the_mean_size": 5.9, "mean_absolute_difference_in_changes_between_members_as_percent_of_their_mean_size": 7.1}, "rev-vdW-DF2 against r²SCAN+rVV10": {"on_each_member's_sign": {"agree": 2, "disagree": 0}, "on_each_pair's_order": {"agree": 1, "disagree": 0}, "mean_difference": 0.125, "mean_absolute_difference_as_percent_of_the_mean_size": 10.6, "mean_absolute_difference_in_changes_between_members_as_percent_of_their_mean_size": 17.9}, "ωB97M-V against r²SCAN+rVV10": {"on_each_member's_sign": {"agree": 2, "disagree": 0}, "on_each_pair's_order": {"agree": 1, "disagree": 0}, "mean_difference": 0.03, "mean_absolute_difference_as_percent_of_the_mean_size": 2.5, "mean_absolute_difference_in_changes_between_members_as_percent_of_their_mean_size": 14.3}, "RPBE against r²SCAN+rVV10": {"on_each_member's_sign": {"agree": 1, "disagree": 0, "too_close_to_tell": 1}, "on_each_pair's_order": {"agree": 1, "disagree": 0}, "mean_difference": 0.98, "mean_absolute_difference_as_percent_of_the_mean_size": 83.1, "mean_absolute_difference_in_changes_between_members_as_percent_of_their_mean_size": 50.0}}}, {"quantity": "the reaction energy, in eV", "methods_and_checks": ["Plane-wave PAW DFT on slabs in the DFT code, with no zero-point terms. A learned potential proposed the structures, r²SCAN+rVV10 converged them, and any other method is a single point on those. This sort of step missed our check against measurements. Against 4 measured apparent activation energies, of silanes with silica's OH and of water with Al–CH₃, with zero-point terms added, r²SCAN+rVV10 was off by 0.27 eV on average (31% of their mean size), and too low in 2. On the same structures the error was 0.26 eV (30%) in HSE06-D3(BJ), 0.28 eV (33%) in rev-vdW-DF2, 0.48 eV (56%) in RPBE. Of 5 differences over 0.3 eV between those cases, r²SCAN+rVV10 had the right sign in 3, and was off by 0.45 eV (55%) on average. One reference was measured in supercritical CO₂, and one is our slope through two measured rates. No barrier of a metal precursor, or on a nitride, was checked. As a rough test of energies, one molecule's ligand exchanges in r²SCAN+rVV10 released this share of a whole cycle's measured heat, which includes the film's condensation: 72% for Al₂O₃. RPBE has no dispersion term, so can put a state that dispersion binds, as it does a large adsorbed molecule, far too high. The methods' agreement is therefore also counted without it."], "members": [{"member": "Cl", "r²SCAN+rVV10": -0.36, "HSE06-D3(BJ)": -0.27, "rev-vdW-DF2": -0.31, "RPBE": -0.04, "ωB97M-V": -0.4}, {"member": "NEtMe", "note": "Its own record lists a doubt.", "r²SCAN+rVV10": -1.24, "HSE06-D3(BJ)": -1.19, "rev-vdW-DF2": -1.16, "RPBE": -1.48, "ωB97M-V": -1.26}], "agreement": {"margin": 0.03, "all methods but RPBE": {"on_each_member's_sign": {"agree": 2, "disagree": 0}, "on_each_pair's_order": {"agree": 1, "disagree": 0}}, "all methods": {"on_each_member's_sign": {"agree": 2, "disagree": 0}, "on_each_pair's_order": {"agree": 1, "disagree": 0}}, "HSE06-D3(BJ) against r²SCAN+rVV10": {"on_each_member's_sign": {"agree": 2, "disagree": 0}, "on_each_pair's_order": {"agree": 1, "disagree": 0}, "mean_difference": 0.07, "mean_absolute_difference_as_percent_of_the_mean_size": 8.8, "mean_absolute_difference_in_changes_between_members_as_percent_of_their_mean_size": 4.5}, "rev-vdW-DF2 against r²SCAN+rVV10": {"on_each_member's_sign": {"agree": 2, "disagree": 0}, "on_each_pair's_order": {"agree": 1, "disagree": 0}, "mean_difference": 0.065, "mean_absolute_difference_as_percent_of_the_mean_size": 8.1, "mean_absolute_difference_in_changes_between_members_as_percent_of_their_mean_size": 3.4}, "ωB97M-V against r²SCAN+rVV10": {"on_each_member's_sign": {"agree": 2, "disagree": 0}, "on_each_pair's_order": {"agree": 1, "disagree": 0}, "mean_difference": -0.03, "mean_absolute_difference_as_percent_of_the_mean_size": 3.8, "mean_absolute_difference_in_changes_between_members_as_percent_of_their_mean_size": 2.3}, "RPBE against r²SCAN+rVV10": {"on_each_member's_sign": {"agree": 2, "disagree": 0}, "on_each_pair's_order": {"agree": 1, "disagree": 0}, "mean_difference": 0.04, "mean_absolute_difference_as_percent_of_the_mean_size": 35.0, "mean_absolute_difference_in_changes_between_members_as_percent_of_their_mean_size": 63.6}}}]}